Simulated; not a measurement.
{"formula": "Np2O2IBr", "space_group": "P4mm", "property": "effective masses", "method": {"name": "r²SCAN+rVV10 without spin–orbit coupling or phonons, as the bare bands' conductivity masses, averaged over each edge's carriers at 300 K", "program": "The DFT code and BoltzTraP2 26.3.1"}, "notes": ["A carrier's mass is the harmonic mean over directions.", "The distance to the next band is the least at one k-point, among the states within 0.1 eV of the edge.", "The masses are averaged over magnetic domains.", "A density-of-states mass is that of one band with both spins which would hold as many carriers.", "The moments are held in their order, which a real crystal may have lost at 300 K. Another order, even of nearly the same energy, can halve or double a heavy mass.", "Values are capped at 50 mₑ. A heavier mass is only rough, and the interpolation's noise can make it far too light.", "In reality an actinide's 5f bands are much changed by spin–orbit coupling and by correlation, which are left out, so the figures for any edge that is made of them are only a rough guide.", "The remaining notes are on the crystal's structure and ground state.", "A partly filled 5f shell has several states in r²SCAN, and a calculation can end in one that is up to 0.1 eV per atom above the lowest, with another gap and another ranking of the magnetic orders.", "The ground state's moments on neptunium are the spins alone, without the orbital moments that spin–orbit coupling brings. The real moments on neptunium, and their order, may be quite different, or they may vanish.", "r²SCAN puts the filled 5f levels of neptunium too high and the empty ones too low, so the real gap may be much wider than r²SCAN's, as it was by 1.5 to 2 eV in our tests of three dioxides.", "r²SCAN+rVV10 can choose the wrong magnetic order, or give one to a crystal that really has none."], "caution": "Some of these results are doubtful; see the notes after them.", "values": {"electron_mass_mₑ": 1.7, "electron_masses_by_direction_mₑ": {"in the ab plane": 1.3, "along c": 3.7}, "electron_density_of_states_mass_mₑ": 1.0, "effective_density_of_conduction_states_at_300_K_per_cm3": 2.6e+19, "conduction_bottom_at": "Γ", "distance_to_the_next_conduction_band_of_its_spin_eV": 0.23, "distance_to_the_conduction_bottom_of_the_other_spin_eV": 0.37, "hole_mass_mₑ": 5.5, "hole_masses_by_direction_mₑ": {"in the ab plane": 3.7, "along c": "over 50"}, "hole_density_of_states_mass_mₑ": 5.0, "effective_density_of_valence_states_at_300_K_per_cm3": 2.8e+20, "valence_top_at": "A", "distance_to_the_next_valence_band_of_its_spin_eV": 0.0, "distance_to_the_valence_top_of_the_other_spin_eV": 2.68}, "structure": {"cell": {"a": 4.024, "c": 8.408}, "sites": [["Np", "1a", 0, 0, 0], ["Np", "1b", 0.5, 0.5, 0.2895], ["O", "2c", 0.5, 0, 0.1466], ["I", "1a", 0, 0, 0.5064], ["Br", "1b", 0.5, 0.5, 0.8245]], "relaxed_in": "r²SCAN+rVV10", "starting_structure": "a calculated one from the Open Quantum Materials Database"}, "ground_state": {"method": "r²SCAN+rVV10", "program": "dft", "energy_above_hull_meV_per_atom": 0, "magnetic_order": "ferromagnetic", "kind_of_order_is_decided_in_this_method": false}, "notes_on_the_results": {"notes": ["Holes, whose edge lies at A: 3.68 mₑ in the ab plane and 260 along c, with a harmonic mean of 5.49. Their density-of-states mass, that of one band with both spins which would hold as many carriers as all their valleys do, is 5.04 mₑ. At the edge's own wavevector, the next band of its spin lies 0.03 eV lower. Among the states within 0.1 eV of the edge, that vertical distance falls to zero. The other spin's edge lies about 2.68 eV lower.", "The gap of these bands, 0.98 eV, is well under HSE06's, 2.30, so their edges may be other states than the real ones, or have other shapes.", "The remaining notes are on the crystal's structure and ground state.", "A distortion to a lower symmetry strains the crystal by up to 0.2% and shifts atoms by up to 0.03 Å, which is averaged out in the structure that is given."], "on_the_method": {"known_error": "We have no test on magnets or on bands as narrow as its holes', whose masses depend strongly on the functional, and whose real carriers often hop as small polarons."}}, "run_times": {"this_property": ["r²SCAN+rVV10 single point with band energies, 5 runs (6 atoms, 288 k-points, spin-polarised): from 59 s (bands at 320 k-points) to 91 s (bands at 81 k-points) on 16 vCPUs (AMD EPYC), summing to 6.2 min.", "BoltzTraP2, band interpolation and Boltzmann transport (6 atoms, 9 bands, 446 irreducible k-points): 10 s on 4 vCPUs (AMD EPYC).", "Together these used 1.7 vCPU-hours."]}}